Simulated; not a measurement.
{"material": "amorphous Ge₀.₇Al₀.₃O₁.₈₅ on GaN", "family": "amorphous insulators on GaN and silicon carbide", "design": {"channel": "GaN", "host": "Ge", "guest": "Al", "share": 0.3, "nitrogen": 0}, "what": "one periodic stack of amorphous Ge₀.₇Al₀.₃O₁.₈₅ and GaN(0001), with two interfaces", "formula": "Al12Ga120Ge28H18N120O83", "method": "Quenched from the melt with the learned potential PET-MAD, and partly relaxed in r²SCAN with the channel's inner planes held. The barriers use this stack's line-up, HSE06 edges for the channel, and dielectric-dependent PBE0 edges for the vibrating glass. The channel is two mirrored halves, whose backs are capped with hydrogen and face each other across a gap.", "check_against_measurements": {"summary": "Barriers for holes were compared with 18 photoemission values from three groups, mostly of simple oxides on GaN. A change of insulator within one group's values was 0.63 eV off, against 1.03 eV for predicting no change, but among the metal oxides alone it was hardly better than predicting no change. Barriers for electrons failed the same check (1.6 eV off, no better than no change), and oxynitrides, the interface's own dipole and the other properties are unchecked.", "properties": {"barrier for holes": {"bar": "missed, with an error in a change of 0.63 eV, where 0.5 was allowed and predicting no change gives 1.03", "least_change_taken_as_resolved": "0.65 eV"}}, "failed": {"barrier for electrons": "an error in a change of 1.63 eV, against a bar of 0.50 and 1.60 for predicting no change"}}, "known_limit": "Against 12 measured cases on GaN and SiC, ten of this method's conduction edges were within about 0.8 eV, as often high as low. MgO's was about 3 eV too low, and that of an oxide of Al and Ti 1.5 eV too high. So a change in the barrier for electrons between insulators was no better than predicting none.", "caveats": ["By our own rule, a cell is partly crystallised if its cations' strongest Bragg peak is over half a perfect crystal's. Glassy ones have 0.15 to 0.4 of it, and some lie between.", "The hybrid's gaps of these glasses can miss those of real films by about 2 eV either way. Silica's is 9.9 eV against a measured 8.9 (Afanas'ev and Stesmans, 2000), and MgO's barriers on GaN are 2.3 eV for holes and 0.1 for electrons, against a measured 1.2 and 2.8 (Supardan and colleagues, 2019)."], "quench_ps": 13.8, "partly_crystallised": false, "strongest_bragg_peak_of_the_cations": 0.218, "barriers_ev": {"electrons": 1.584, "holes": 2.02}, "r2scan_gap_at_one_k_point_ev": 2.278, "largest_force_left_ev_angstrom": 0.119, "structure_from_learned_potential": {"lattice_angstrom": [[9.567, 5.524, 0.0], [-9.567, 5.524, 0.0], [0.0, 0.0, 48.207]], "sites_fractional": [["Ga", 0.9984, 0.4991, 0.5785], ["Ga", 0.1637, 0.8308, 0.585], ["Ga", 0.0034, 0.0041, 0.5808], ["Ga", 0.1643, 0.3305, 0.5789], ["Ga", 0.3329, 0.6624, 0.5829], ["Ga", 0.3305, 0.1672, 0.5837], ["Ga", 0.5015, 0.5078, 0.5811], ["Ga", 0.6744, 0.8318, 0.5818], ["Ga", 0.5022, 0.0022, 0.5851], ["Ga", 0.6668, 0.3327, 0.5795], ["Ga", 0.8354, 0.6611, 0.5822], ["Ga", 0.8323, 0.1625, 0.581], ["N", 0.1675, 0.6681, 0.5684], ["N", 0.3339, 0.9997, 0.5713], ["N", 0.169, 0.1676, 0.5674], ["N", 0.3303, 0.4978, 0.5676], ["N", 0.5027, 0.8333, 0.5717], ["N", 0.4983, 0.3359, 0.57], ["N", 0.6737, 0.6666, 0.5679], ["N", 0.8344, 0.9981, 0.5675], ["N", 0.6631, 0.1627, 0.568], ["N", 0.8332, 0.4983, 0.5668], ["N", 0.9988, 0.8334, 0.5695], ["N", 0.998, 0.3305, 0.5676], ["Ga", 0.1673, 0.6679, 0.5283], ["Ga", 0.3334, 0.9995, 0.5297], ["Ga", 0.1673, 0.1665, 0.5275], ["Ga", 0.3332, 0.5004, 0.5276], ["Ga", 0.5005, 0.834, 0.5294], ["Ga", 0.499, 0.3335, 0.5287], ["Ga", 0.6684, 0.6669, 0.5279], ["Ga", 0.8335, 0.9996, 0.5278], ["Ga", 0.6656, 0.1652, 0.5281], ["Ga", 0.8332, 0.5004, 0.5271], ["Ga", 0.0001, 0.8332, 0.5288], ["Ga", 0.9993, 0.3324, 0.5274], ["N", 0.0, 0.5, 0.5149], ["N", 0.1667, 0.8333, 0.5149], ["N", 0.0, 0.0, 0.5149], ["N", 0.1667, 0.3333, 0.5149], ["N", 0.3333, 0.6667, 0.5149], ["N", 0.3333, 0.1667, 0.5149], ["N", 0.5, 0.5, 0.5149], ["N", 0.6667, 0.8333, 0.5149], ["N", 0.5, 0.0, 0.5149], ["N", 0.6667, 0.3333, 0.5149], ["N", 0.8333, 0.6667, 0.5149], ["N", 0.8333, 0.1667, 0.5149], ["Ga", 0.0, 0.5, 0.4743], ["Ga", 0.1667, 0.8333, 0.4743], ["Ga", 0.0, 0.0, 0.4743], ["Ga", 0.1667, 0.3333, 0.4743], ["Ga", 0.3333, 0.6667, 0.4743], ["Ga", 0.3333, 0.1667, 0.4743], ["Ga", 0.5, 0.5, 0.4743], ["Ga", 0.6667, 0.8333, 0.4743], ["Ga", 0.5, 0.0, 0.4743], ["Ga", 0.6667, 0.3333, 0.4743], ["Ga", 0.8333, 0.6667, 0.4743], ["Ga", 0.8333, 0.1667, 0.4743], ["N", 0.1667, 0.6667, 0.461], ["N", 0.3333, 1.0, 0.461], ["N", 0.1667, 0.1667, 0.461], ["N", 0.3333, 0.5, 0.461], ["N", 0.5, 0.8333, 0.461], ["N", 0.5, 0.3333, 0.461], ["N", 0.6667, 0.6667, 0.461], ["N", 0.8333, 1.0, 0.461], ["N", 0.6667, 0.1667, 0.461], ["N", 0.8333, 0.5, 0.461], ["N", 0.0, 0.8333, 0.461], ["N", 1.0, 0.3333, 0.461], ["Ga", 0.1667, 0.6667, 0.4204], ["Ga", 0.3333, 1.0, 0.4204], ["Ga", 0.1667, 0.1667, 0.4204], ["Ga", 0.3333, 0.5, 0.4204], ["Ga", 0.5, 0.8333, 0.4204], ["Ga", 0.5, 0.3333, 0.4204], ["Ga", 0.6667, 0.6667, 0.4204], ["Ga", 0.8333, 1.0, 0.4204], ["Ga", 0.6667, 0.1667, 0.4204], ["Ga", 0.8333, 0.5, 0.4204], ["Ga", 0.0, 0.8333, 0.4204], ["Ga", 1.0, 0.3333, 0.4204], ["N", 0.0, 0.5, 0.4071], ["N", 0.1667, 0.8333, 0.4071], ["N", 0.0, 0.0, 0.4071], ["N", 0.1667, 0.3333, 0.4071], ["N", 0.3333, 0.6667, 0.4071], ["N", 0.3333, 0.1667, 0.4071], ["N", 0.5, 0.5, 0.4071], ["N", 0.6667, 0.8333, 0.4071], ["N", 0.5, 0.0, 0.4071], ["N", 0.6667, 0.3333, 0.4071], ["N", 0.8333, 0.6667, 0.4071], ["N", 0.8333, 0.1667, 0.4071], ["Ga", 0.0, 0.5, 0.3665], ["Ga", 0.1667, 0.8333, 0.3665], ["Ga", 0.0, 0.0, 0.3665], ["Ga", 0.1667, 0.3333, 0.3665], ["Ga", 0.3333, 0.6667, 0.3665], ["Ga", 0.3333, 0.1667, 0.3665], ["Ga", 0.5, 0.5, 0.3665], ["Ga", 0.6667, 0.8333, 0.3665], ["Ga", 0.5, 0.0, 0.3665], ["Ga", 0.6667, 0.3333, 0.3665], ["Ga", 0.8333, 0.6667, 0.3665], ["Ga", 0.8333, 0.1667, 0.3665], ["N", 0.1667, 0.6667, 0.3532], ["N", 0.3333, 1.0, 0.3532], ["N", 0.1667, 0.1667, 0.3532], ["N", 0.3333, 0.5, 0.3532], ["N", 0.5, 0.8333, 0.3532], ["N", 0.5, 0.3333, 0.3532], ["N", 0.6667, 0.6667, 0.3532], ["N", 0.8333, 1.0, 0.3532], ["N", 0.6667, 0.1667, 0.3532], ["N", 0.8333, 0.5, 0.3532], ["N", 0.0, 0.8333, 0.3532], ["N", 1.0, 0.3333, 0.3532], ["H", 0.3333, 1.0, 0.3321], ["H", 0.1667, 0.1667, 0.3321], ["H", 0.3333, 0.5, 0.3321], ["H", 0.5, 0.8333, 0.3321], ["H", 0.6667, 0.6667, 0.3321], ["H", 0.6667, 0.1667, 0.3321], ["H", 0.8333, 0.5, 0.3321], ["H", 0.0, 0.8333, 0.3321], ["H", 1.0, 0.3333, 0.3321], ["Ga", 0.0068, 0.5046, 0.0008], ["Ga", 0.1676, 0.835, 0.0002], ["Ga", 0.0044, 0.0017, 0.9999], ["Ga", 0.1716, 0.3355, 0.0008], ["Ga", 0.3454, 0.6743, 0.9978], ["Ga", 0.3365, 0.171, 0.0017], ["Ga", 0.5019, 0.5019, 0.0001], ["Ga", 0.6734, 0.8412, 0.0019], ["Ga", 0.5003, 0.0051, 0.0006], ["Ga", 0.6691, 0.337, 0.001], ["Ga", 0.829, 0.6654, 0.9966], ["Ga", 0.8392, 0.1742, 0.0014], ["N", 0.1762, 0.6722, 0.0126], ["N", 0.3317, 0.0025, 0.0141], ["N", 0.1692, 0.168, 0.0134], ["N", 0.3348, 0.5034, 0.0129], ["N", 0.5058, 0.8417, 0.0136], ["N", 0.5016, 0.335, 0.0146], ["N", 0.6675, 0.6707, 0.0133], ["N", 0.8414, 0.0075, 0.0137], ["N", 0.6708, 0.1698, 0.0136], ["N", 0.8375, 0.504, 0.0126], ["N", 0.9958, 0.8318, 0.0125], ["N", 0.0059, 0.3368, 0.0144], ["Ga", 0.1688, 0.6677, 0.0532], ["Ga", 0.3328, 0.9999, 0.0541], ["Ga", 0.1668, 0.1666, 0.0541], ["Ga", 0.3338, 0.5011, 0.0534], ["Ga", 0.5001, 0.834, 0.0538], ["Ga", 0.5001, 0.3337, 0.0543], ["Ga", 0.6673, 0.6668, 0.0535], ["Ga", 0.8346, 0.0011, 0.0541], ["Ga", 0.667, 0.167, 0.0539], ["Ga", 0.8341, 0.5013, 0.0533], ["Ga", 0.9984, 0.8323, 0.0531], ["Ga", 0.0009, 0.3338, 0.0543], ["N", 0.0, 0.5, 0.0672], ["N", 0.1667, 0.8333, 0.0672], ["N", 0.0, 0.0, 0.0672], ["N", 0.1667, 0.3333, 0.0672], ["N", 0.3333, 0.6667, 0.0672], ["N", 0.3333, 0.1667, 0.0672], ["N", 0.5, 0.5, 0.0672], ["N", 0.6667, 0.8333, 0.0672], ["N", 0.5, 0.0, 0.0672], ["N", 0.6667, 0.3333, 0.0672], ["N", 0.8333, 0.6667, 0.0672], ["N", 0.8333, 0.1667, 0.0672], ["Ga", 0.0, 0.5, 0.1077], ["Ga", 0.1667, 0.8333, 0.1077], ["Ga", 0.0, 0.0, 0.1077], ["Ga", 0.1667, 0.3333, 0.1077], ["Ga", 0.3333, 0.6667, 0.1077], ["Ga", 0.3333, 0.1667, 0.1077], ["Ga", 0.5, 0.5, 0.1077], ["Ga", 0.6667, 0.8333, 0.1077], ["Ga", 0.5, 0.0, 0.1077], ["Ga", 0.6667, 0.3333, 0.1077], ["Ga", 0.8333, 0.6667, 0.1077], ["Ga", 0.8333, 0.1667, 0.1077], ["N", 0.1667, 0.6667, 0.121], ["N", 0.3333, 1.0, 0.121], ["N", 0.1667, 0.1667, 0.121], ["N", 0.3333, 0.5, 0.121], ["N", 0.5, 0.8333, 0.121], ["N", 0.5, 0.3333, 0.121], ["N", 0.6667, 0.6667, 0.121], ["N", 0.8333, 1.0, 0.121], ["N", 0.6667, 0.1667, 0.121], ["N", 0.8333, 0.5, 0.121], ["N", 0.0, 0.8333, 0.121], ["N", 1.0, 0.3333, 0.121], ["Ga", 0.1667, 0.6667, 0.1616], ["Ga", 0.3333, 1.0, 0.1616], ["Ga", 0.1667, 0.1667, 0.1616], ["Ga", 0.3333, 0.5, 0.1616], ["Ga", 0.5, 0.8333, 0.1616], ["Ga", 0.5, 0.3333, 0.1616], ["Ga", 0.6667, 0.6667, 0.1616], ["Ga", 0.8333, 1.0, 0.1616], ["Ga", 0.6667, 0.1667, 0.1616], ["Ga", 0.8333, 0.5, 0.1616], ["Ga", 0.0, 0.8333, 0.1616], ["Ga", 1.0, 0.3333, 0.1616], ["N", 0.0, 0.5, 0.1749], ["N", 0.1667, 0.8333, 0.1749], ["N", 0.0, 0.0, 0.1749], ["N", 0.1667, 0.3333, 0.1749], ["N", 0.3333, 0.6667, 0.1749], ["N", 0.3333, 0.1667, 0.1749], ["N", 0.5, 0.5, 0.1749], ["N", 0.6667, 0.8333, 0.1749], ["N", 0.5, 0.0, 0.1749], ["N", 0.6667, 0.3333, 0.1749], ["N", 0.8333, 0.6667, 0.1749], ["N", 0.8333, 0.1667, 0.1749], ["Ga", 0.0, 0.5, 0.2155], ["Ga", 0.1667, 0.8333, 0.2155], ["Ga", 0.0, 0.0, 0.2155], ["Ga", 0.1667, 0.3333, 0.2155], ["Ga", 0.3333, 0.6667, 0.2155], ["Ga", 0.3333, 0.1667, 0.2155], ["Ga", 0.5, 0.5, 0.2155], ["Ga", 0.6667, 0.8333, 0.2155], ["Ga", 0.5, 0.0, 0.2155], ["Ga", 0.6667, 0.3333, 0.2155], ["Ga", 0.8333, 0.6667, 0.2155], ["Ga", 0.8333, 0.1667, 0.2155], ["N", 0.1667, 0.6667, 0.2288], ["N", 0.3333, 1.0, 0.2288], ["N", 0.1667, 0.1667, 0.2288], ["N", 0.3333, 0.5, 0.2288], ["N", 0.5, 0.8333, 0.2288], ["N", 0.5, 0.3333, 0.2288], ["N", 0.6667, 0.6667, 0.2288], ["N", 0.8333, 1.0, 0.2288], ["N", 0.6667, 0.1667, 0.2288], ["N", 0.8333, 0.5, 0.2288], ["N", 0.0, 0.8333, 0.2288], ["N", 1.0, 0.3333, 0.2288], ["H", 0.3333, 1.0, 0.2499], ["H", 0.1667, 0.1667, 0.2499], ["H", 0.3333, 0.5, 0.2499], ["H", 0.5, 0.8333, 0.2499], ["H", 0.6667, 0.6667, 0.2499], ["H", 0.6667, 0.1667, 0.2499], ["H", 0.8333, 0.5, 0.2499], ["H", 0.0, 0.8333, 0.2499], ["H", 1.0, 0.3333, 0.2499], ["O", 0.8279, 0.3789, 0.9013], ["O", 0.8436, 0.293, 0.7615], ["Ge", 0.1862, 0.6973, 0.7995], ["O", 0.642, 0.3209, 0.9635], ["O", 0.377, 0.6146, 0.6881], ["Ge", 0.9802, 0.1173, 0.6924], ["Ge", 0.9004, 0.7087, 0.82], ["O", 0.3306, 0.1761, 0.9606], ["O", 0.7389, 0.6018, 0.8077], ["O", 0.7018, 0.0096, 0.7395], ["Ge", 0.6333, 0.552, 0.9406], ["O", 0.3076, 0.8199, 0.6674], ["O", 0.1873, 0.0103, 0.9192], ["O", 0.3122, 0.8472, 0.9166], ["Ge", 0.3524, 0.9364, 0.8468], ["Ge", 0.0449, 0.7157, 0.8753], ["Al", 0.5786, 0.0238, 0.7167], ["Ge", 0.4387, 0.5835, 0.7191], ["O", 0.8958, 0.0824, 0.9133], ["O", 0.8432, 0.6184, 0.62], ["O", 0.81, 0.1353, 0.6179], ["O", 0.6042, 0.6776, 0.9232], ["O", 0.9045, 0.6961, 0.8562], ["O", 0.9884, 0.2826, 0.8663], ["O", 0.4624, 0.4438, 0.7109], ["O", 0.9279, 0.7147, 0.7221], ["Al", 0.9824, 0.7523, 0.6409], ["O", 0.1394, 0.6554, 0.7103], ["Ge", 0.1944, 0.0712, 0.883], ["O", 0.6216, 0.1999, 0.7235], ["O", 0.9547, 0.8879, 0.8143], ["O", 0.5515, 0.8198, 0.6542], ["Ge", 0.8838, 0.9659, 0.6406], ["O", 0.7888, 0.3121, 0.6604], ["Ge", 0.1415, 0.4877, 0.6314], ["O", 0.2806, 0.6399, 0.6197], ["O", 0.4722, 0.0231, 0.9638], ["O", 0.527, 0.0335, 0.625], ["O", 0.1309, 0.8175, 0.6215], ["O", 0.7758, 0.8222, 0.7685], ["O", 0.3589, 0.3976, 0.6539], ["Ge", 0.4982, 0.4344, 0.6756], ["O", 0.6289, 0.3092, 0.8605], ["Ge", 0.3812, 0.6033, 0.7773], ["Al", 0.0138, 0.1687, 0.8875], ["Al", 0.5904, 0.4697, 0.7926], ["O", 0.4848, 0.5298, 0.7776], ["O", 0.6089, 0.4326, 0.9153], ["O", 0.4779, 0.3502, 0.8166], ["O", 0.9445, 0.1069, 0.7756], ["Ge", 0.9367, 0.9501, 0.7824], ["O", 0.5915, 0.9227, 0.9206], ["O", 0.0177, 0.7281, 0.9104], ["Ge", 0.024, 0.3475, 0.9482], ["Ge", 0.9796, 0.4088, 0.8857], ["O", 0.3115, 0.5615, 0.743], ["O", 0.4794, 0.9632, 0.8698], ["O", 0.3586, 0.1912, 0.8716], ["O", 0.0163, 0.6521, 0.8073], ["Ge", 0.5514, 0.7799, 0.9408], ["O", 0.9341, 0.8586, 0.6575], ["O", 0.0104, 0.0309, 0.96], ["O", 0.7906, 0.6409, 0.9597], ["O", 0.033, 0.49, 0.9641], ["Ge", 0.2548, 0.8171, 0.7327], ["Ge", 0.9502, 0.5986, 0.7021], ["Al", 0.8787, 0.1646, 0.7493], ["Ge", 0.6419, 0.836, 0.7538], ["O", 0.5839, 0.0652, 0.6805], ["O", 0.3018, 0.7926, 0.8257], ["O", 0.0214, 0.0626, 0.6177], ["O", 0.9399, 0.6062, 0.6658], ["O", 0.87, 0.1884, 0.962], ["O", 0.1903, 0.8962, 0.8664], ["O", 0.6474, 0.4036, 0.7646], ["Ge", 0.5009, 0.1784, 0.9489], ["O", 0.214, 0.7784, 0.7666], ["O", 0.6952, 0.3297, 0.6167], ["O", 0.1566, 0.3066, 0.9612], ["O", 0.9572, 0.2198, 0.7163], ["O", 0.5318, 0.1552, 0.9139], ["O", 0.8162, 0.4323, 0.7125], ["Ge", 0.7345, 0.3418, 0.7467], ["O", 0.1281, 0.8272, 0.9639], ["O", 0.5592, 0.3203, 0.6742], ["O", 0.3069, 0.1775, 0.621], ["O", 0.4906, 0.4783, 0.9634], ["Al", 0.8477, 0.0281, 0.9457], ["O", 0.4971, 0.6004, 0.6126], ["Ge", 0.2198, 0.2409, 0.6404], ["O", 0.2312, 0.5656, 0.7961], ["Al", 0.4795, 0.9265, 0.6556], ["O", 0.0756, 0.3939, 0.9145], ["O", 0.4036, 0.7008, 0.9615], ["O", 0.9845, 0.4704, 0.6178], ["Al", 0.4797, 0.9694, 0.9055], ["O", 0.0761, 0.5771, 0.87], ["O", 0.1529, 0.339, 0.6195], ["Al", 0.6674, 0.2658, 0.6878], ["Ge", 0.0393, 0.8959, 0.7282], ["O", 0.4234, 0.8713, 0.7236], ["O", 0.1212, 0.4983, 0.6667], ["O", 0.6001, 0.7345, 0.724], ["Al", 0.6552, 0.3313, 0.8958], ["O", 0.182, 0.2191, 0.9081], ["O", 0.0637, 0.9348, 0.7631], ["O", 0.962, 0.9798, 0.7132], ["O", 0.628, 0.6048, 0.6644], ["Al", 0.8361, 0.4642, 0.6373], ["Ge", 0.2518, 0.6577, 0.681], ["Ge", 0.1735, 0.1548, 0.9418], ["O", 0.7403, 0.8331, 0.6199], ["Al", 0.7, 0.1845, 0.6329], ["O", 0.7067, 0.8843, 0.9638], ["Ge", 0.5884, 0.6998, 0.6408], ["Ge", 0.1666, 0.8406, 0.9297], ["O", 0.5012, 0.7887, 0.7763], ["Ge", 0.4751, 0.2437, 0.8423], ["O", 0.1304, 0.1747, 0.6718], ["O", 0.0472, 0.0531, 0.8679], ["O", 0.2065, 0.931, 0.7179], ["O", 0.4055, 0.0793, 0.8253], ["O", 0.8449, 0.048, 0.6676]]}, "structure_after_r2scan": {"lattice_angstrom": [[9.567, 5.524, 0.0], [-9.567, 5.524, 0.0], [0.0, 0.0, 48.207]], "sites_fractional": [["Ga", 0.9971, 0.4981, 0.5791], ["Ga", 0.161, 0.8301, 0.5849], ["Ga", 0.0009, 0.0028, 0.5805], ["Ga", 0.1637, 0.3304, 0.58], ["Ga", 0.3292, 0.6623, 0.5821], ["Ga", 0.3285, 0.1686, 0.5847], ["Ga", 0.4997, 0.5059, 0.5814], ["Ga", 0.6741, 0.833, 0.5813], ["Ga", 0.5005, 0.0014, 0.5854], ["Ga", 0.6653, 0.3315, 0.5793], ["Ga", 0.8326, 0.6594, 0.5821], ["Ga", 0.8312, 0.1622, 0.5806], ["N", 0.1647, 0.6676, 0.5683], ["N", 0.3322, 0.0005, 0.572], ["N", 0.1677, 0.1678, 0.5678], ["N", 0.3292, 0.4976, 0.5678], ["N", 0.5013, 0.8328, 0.5717], ["N", 0.4967, 0.3346, 0.57], ["N", 0.6705, 0.6659, 0.5681], ["N", 0.8331, 0.9979, 0.5671], ["N", 0.661, 0.1612, 0.5679], ["N", 0.8323, 0.4973, 0.5668], ["N", 0.9964, 0.8319, 0.5693], ["N", 0.9983, 0.3308, 0.5679], ["Ga", 0.1667, 0.6678, 0.5282], ["Ga", 0.3333, 0.0001, 0.5299], ["Ga", 0.1674, 0.1669, 0.5277], ["Ga", 0.3328, 0.4999, 0.5278], ["Ga", 0.5004, 0.8341, 0.5293], ["Ga", 0.4986, 0.3332, 0.5288], ["Ga", 0.6679, 0.6666, 0.528], ["Ga", 0.8334, 0.9996, 0.5275], ["Ga", 0.6653, 0.165, 0.528], ["Ga", 0.8333, 0.5003, 0.5271], ["Ga", 0.9996, 0.8327, 0.5287], ["Ga", 0.9998, 0.3328, 0.5276], ["N", 0.0, 0.5, 0.5149], ["N", 0.1667, 0.8333, 0.5149], ["N", 0.0, 0.0, 0.5149], ["N", 0.1667, 0.3333, 0.5149], ["N", 0.3333, 0.6667, 0.5149], ["N", 0.3333, 0.1667, 0.5149], ["N", 0.5, 0.5, 0.5149], ["N", 0.6667, 0.8333, 0.5149], ["N", 0.5, 0.0, 0.5149], ["N", 0.6667, 0.3333, 0.5149], ["N", 0.8333, 0.6667, 0.5149], ["N", 0.8333, 0.1667, 0.5149], ["Ga", 0.0, 0.5, 0.4743], ["Ga", 0.1667, 0.8333, 0.4743], ["Ga", 0.0, 0.0, 0.4743], ["Ga", 0.1667, 0.3333, 0.4743], ["Ga", 0.3333, 0.6667, 0.4743], ["Ga", 0.3333, 0.1667, 0.4743], ["Ga", 0.5, 0.5, 0.4743], ["Ga", 0.6667, 0.8333, 0.4743], ["Ga", 0.5, 0.0, 0.4743], ["Ga", 0.6667, 0.3333, 0.4743], ["Ga", 0.8333, 0.6667, 0.4743], ["Ga", 0.8333, 0.1667, 0.4743], ["N", 0.1667, 0.6667, 0.461], ["N", 0.3333, 1.0, 0.461], ["N", 0.1667, 0.1667, 0.461], ["N", 0.3333, 0.5, 0.461], ["N", 0.5, 0.8333, 0.461], ["N", 0.5, 0.3333, 0.461], ["N", 0.6667, 0.6667, 0.461], ["N", 0.8333, 1.0, 0.461], ["N", 0.6667, 0.1667, 0.461], ["N", 0.8333, 0.5, 0.461], ["N", 0.0, 0.8333, 0.461], ["N", 1.0, 0.3333, 0.461], ["Ga", 0.1667, 0.6667, 0.4204], ["Ga", 0.3333, 1.0, 0.4204], ["Ga", 0.1667, 0.1667, 0.4204], ["Ga", 0.3333, 0.5, 0.4204], ["Ga", 0.5, 0.8333, 0.4204], ["Ga", 0.5, 0.3333, 0.4204], ["Ga", 0.6667, 0.6667, 0.4204], ["Ga", 0.8333, 1.0, 0.4204], ["Ga", 0.6667, 0.1667, 0.4204], ["Ga", 0.8333, 0.5, 0.4204], ["Ga", 0.0, 0.8333, 0.4204], ["Ga", 1.0, 0.3333, 0.4204], ["N", 0.0, 0.5, 0.4071], ["N", 0.1667, 0.8333, 0.4071], ["N", 0.0, 0.0, 0.4071], ["N", 0.1667, 0.3333, 0.4071], ["N", 0.3333, 0.6667, 0.4071], ["N", 0.3333, 0.1667, 0.4071], ["N", 0.5, 0.5, 0.4071], ["N", 0.6667, 0.8333, 0.4071], ["N", 0.5, 0.0, 0.4071], ["N", 0.6667, 0.3333, 0.4071], ["N", 0.8333, 0.6667, 0.4071], ["N", 0.8333, 0.1667, 0.4071], ["Ga", 0.0, 0.5, 0.3665], ["Ga", 0.1667, 0.8333, 0.3665], ["Ga", 0.0, 0.0, 0.3665], ["Ga", 0.1667, 0.3333, 0.3665], ["Ga", 0.3333, 0.6667, 0.3665], ["Ga", 0.3333, 0.1667, 0.3665], ["Ga", 0.5, 0.5, 0.3665], ["Ga", 0.6667, 0.8333, 0.3665], ["Ga", 0.5, 0.0, 0.3665], ["Ga", 0.6667, 0.3333, 0.3665], ["Ga", 0.8333, 0.6667, 0.3665], ["Ga", 0.8333, 0.1667, 0.3665], ["N", 0.1667, 0.6667, 0.3532], ["N", 0.3333, 1.0, 0.3532], ["N", 0.1667, 0.1667, 0.3532], ["N", 0.3333, 0.5, 0.3532], ["N", 0.5, 0.8333, 0.3532], ["N", 0.5, 0.3333, 0.3532], ["N", 0.6667, 0.6667, 0.3532], ["N", 0.8333, 1.0, 0.3532], ["N", 0.6667, 0.1667, 0.3532], ["N", 0.8333, 0.5, 0.3532], ["N", 0.0, 0.8333, 0.3532], ["N", 1.0, 0.3333, 0.3532], ["H", 0.3333, 1.0, 0.3321], ["H", 0.1667, 0.1667, 0.3321], ["H", 0.3333, 0.5, 0.3321], ["H", 0.5, 0.8333, 0.3321], ["H", 0.6667, 0.6667, 0.3321], ["H", 0.6667, 0.1667, 0.3321], ["H", 0.8333, 0.5, 0.3321], ["H", 0.0, 0.8333, 0.3321], ["H", 1.0, 0.3333, 0.3321], ["Ga", 0.006, 0.5035, 0.0008], ["Ga", 0.1657, 0.8334, 0.0004], ["Ga", 0.0029, 0.9998, 0.0002], ["Ga", 0.1706, 0.3342, 0.0007], ["Ga", 0.344, 0.6724, 0.9979], ["Ga", 0.3353, 0.1696, 0.0017], ["Ga", 0.5006, 0.5002, 0.9999], ["Ga", 0.6715, 0.8393, 0.0017], ["Ga", 0.4986, 0.0026, 0.0008], ["Ga", 0.6672, 0.3347, 0.0006], ["Ga", 0.8274, 0.6628, 0.9965], ["Ga", 0.838, 0.1728, 0.0016], ["N", 0.1753, 0.6711, 0.0126], ["N", 0.3304, 0.0012, 0.0141], ["N", 0.1681, 0.1668, 0.0133], ["N", 0.3338, 0.5017, 0.0129], ["N", 0.5046, 0.8398, 0.0136], ["N", 0.5008, 0.3336, 0.0145], ["N", 0.6665, 0.6694, 0.0131], ["N", 0.84, 0.0058, 0.0136], ["N", 0.6695, 0.1681, 0.0135], ["N", 0.8362, 0.5017, 0.0124], ["N", 0.9939, 0.8299, 0.0126], ["N", 0.0052, 0.3354, 0.0143], ["Ga", 0.1688, 0.6676, 0.0533], ["Ga", 0.3326, 0.9999, 0.0542], ["Ga", 0.1667, 0.1666, 0.0541], ["Ga", 0.3336, 0.5008, 0.0534], ["Ga", 0.5001, 0.8338, 0.0538], ["Ga", 0.5002, 0.3336, 0.0543], ["Ga", 0.6671, 0.6667, 0.0534], ["Ga", 0.8344, 0.0008, 0.0541], ["Ga", 0.6668, 0.1668, 0.0539], ["Ga", 0.8337, 0.501, 0.0532], ["Ga", 0.998, 0.832, 0.0532], ["Ga", 0.0009, 0.3338, 0.0543], ["N", 0.0, 0.5, 0.0672], ["N", 0.1667, 0.8333, 0.0672], ["N", 0.0, 0.0, 0.0672], ["N", 0.1667, 0.3333, 0.0672], ["N", 0.3333, 0.6667, 0.0672], ["N", 0.3333, 0.1667, 0.0672], ["N", 0.5, 0.5, 0.0672], ["N", 0.6667, 0.8333, 0.0672], ["N", 0.5, 0.0, 0.0672], ["N", 0.6667, 0.3333, 0.0672], ["N", 0.8333, 0.6667, 0.0672], ["N", 0.8333, 0.1667, 0.0672], ["Ga", 0.0, 0.5, 0.1077], ["Ga", 0.1667, 0.8333, 0.1077], ["Ga", 0.0, 0.0, 0.1077], ["Ga", 0.1667, 0.3333, 0.1077], ["Ga", 0.3333, 0.6667, 0.1077], ["Ga", 0.3333, 0.1667, 0.1077], ["Ga", 0.5, 0.5, 0.1077], ["Ga", 0.6667, 0.8333, 0.1077], ["Ga", 0.5, 0.0, 0.1077], ["Ga", 0.6667, 0.3333, 0.1077], ["Ga", 0.8333, 0.6667, 0.1077], ["Ga", 0.8333, 0.1667, 0.1077], ["N", 0.1667, 0.6667, 0.121], ["N", 0.3333, 1.0, 0.121], ["N", 0.1667, 0.1667, 0.121], ["N", 0.3333, 0.5, 0.121], ["N", 0.5, 0.8333, 0.121], ["N", 0.5, 0.3333, 0.121], ["N", 0.6667, 0.6667, 0.121], ["N", 0.8333, 1.0, 0.121], ["N", 0.6667, 0.1667, 0.121], ["N", 0.8333, 0.5, 0.121], ["N", 0.0, 0.8333, 0.121], ["N", 1.0, 0.3333, 0.121], ["Ga", 0.1667, 0.6667, 0.1616], ["Ga", 0.3333, 1.0, 0.1616], ["Ga", 0.1667, 0.1667, 0.1616], ["Ga", 0.3333, 0.5, 0.1616], ["Ga", 0.5, 0.8333, 0.1616], ["Ga", 0.5, 0.3333, 0.1616], ["Ga", 0.6667, 0.6667, 0.1616], ["Ga", 0.8333, 1.0, 0.1616], ["Ga", 0.6667, 0.1667, 0.1616], ["Ga", 0.8333, 0.5, 0.1616], ["Ga", 0.0, 0.8333, 0.1616], ["Ga", 1.0, 0.3333, 0.1616], ["N", 0.0, 0.5, 0.1749], ["N", 0.1667, 0.8333, 0.1749], ["N", 0.0, 0.0, 0.1749], ["N", 0.1667, 0.3333, 0.1749], ["N", 0.3333, 0.6667, 0.1749], ["N", 0.3333, 0.1667, 0.1749], ["N", 0.5, 0.5, 0.1749], ["N", 0.6667, 0.8333, 0.1749], ["N", 0.5, 0.0, 0.1749], ["N", 0.6667, 0.3333, 0.1749], ["N", 0.8333, 0.6667, 0.1749], ["N", 0.8333, 0.1667, 0.1749], ["Ga", 0.0, 0.5, 0.2155], ["Ga", 0.1667, 0.8333, 0.2155], ["Ga", 0.0, 0.0, 0.2155], ["Ga", 0.1667, 0.3333, 0.2155], ["Ga", 0.3333, 0.6667, 0.2155], ["Ga", 0.3333, 0.1667, 0.2155], ["Ga", 0.5, 0.5, 0.2155], ["Ga", 0.6667, 0.8333, 0.2155], ["Ga", 0.5, 0.0, 0.2155], ["Ga", 0.6667, 0.3333, 0.2155], ["Ga", 0.8333, 0.6667, 0.2155], ["Ga", 0.8333, 0.1667, 0.2155], ["N", 0.1667, 0.6667, 0.2288], ["N", 0.3333, 1.0, 0.2288], ["N", 0.1667, 0.1667, 0.2288], ["N", 0.3333, 0.5, 0.2288], ["N", 0.5, 0.8333, 0.2288], ["N", 0.5, 0.3333, 0.2288], ["N", 0.6667, 0.6667, 0.2288], ["N", 0.8333, 1.0, 0.2288], ["N", 0.6667, 0.1667, 0.2288], ["N", 0.8333, 0.5, 0.2288], ["N", 0.0, 0.8333, 0.2288], ["N", 1.0, 0.3333, 0.2288], ["H", 0.3333, 1.0, 0.2499], ["H", 0.1667, 0.1667, 0.2499], ["H", 0.3333, 0.5, 0.2499], ["H", 0.5, 0.8333, 0.2499], ["H", 0.6667, 0.6667, 0.2499], ["H", 0.6667, 0.1667, 0.2499], ["H", 0.8333, 0.5, 0.2499], ["H", 0.0, 0.8333, 0.2499], ["H", 1.0, 0.3333, 0.2499], ["O", 0.8147, 0.3671, 0.9019], ["O", 0.8248, 0.2844, 0.762], ["Ge", 0.1515, 0.6764, 0.8014], ["O", 0.636, 0.3119, 0.9632], ["O", 0.3889, 0.6433, 0.6947], ["Ge", 0.955, 0.1098, 0.6916], ["Ge", 0.8821, 0.7088, 0.8219], ["O", 0.326, 0.17, 0.9605], ["O", 0.7198, 0.6111, 0.809], ["O", 0.6671, 0.0026, 0.7431], ["Ge", 0.6273, 0.5431, 0.9405], ["O", 0.3023, 0.8208, 0.6689], ["O", 0.1797, 0.0048, 0.9193], ["O", 0.2998, 0.837, 0.9171], ["Ge", 0.3326, 0.9202, 0.8469], ["Ge", 0.0266, 0.7081, 0.876], ["Al", 0.5507, 0.0222, 0.7194], ["Ge", 0.4349, 0.5818, 0.7242], ["O", 0.8877, 0.0755, 0.9135], ["O", 0.8392, 0.614, 0.6197], ["O", 0.8087, 0.135, 0.6172], ["O", 0.603, 0.6719, 0.9232], ["O", 0.885, 0.6953, 0.8582], ["O", 0.9751, 0.2746, 0.8662], ["O", 0.4713, 0.4531, 0.7138], ["O", 0.8857, 0.6956, 0.7142], ["Al", 0.9781, 0.746, 0.6406], ["O", 0.1236, 0.6565, 0.7112], ["Ge", 0.1842, 0.0671, 0.8834], ["O", 0.6007, 0.2007, 0.7246], ["O", 0.9518, 0.8903, 0.8149], ["O", 0.5327, 0.8075, 0.6519], ["Ge", 0.8793, 0.958, 0.6401], ["O", 0.7813, 0.304, 0.6606], ["Ge", 0.1463, 0.4954, 0.6325], ["O", 0.2848, 0.6423, 0.6192], ["O", 0.4686, 0.0155, 0.9639], ["O", 0.525, 0.0327, 0.6257], ["O", 0.1273, 0.8142, 0.6213], ["O", 0.7085, 0.8646, 0.7895], ["O", 0.3456, 0.3956, 0.661], ["Ge", 0.5005, 0.441, 0.6784], ["O", 0.6176, 0.2912, 0.8604], ["Ge", 0.3404, 0.5792, 0.7795], ["Al", 0.0026, 0.1621, 0.8874], ["Al", 0.5765, 0.4704, 0.7943], ["O", 0.4603, 0.5269, 0.7834], ["O", 0.5979, 0.4215, 0.9151], ["O", 0.4711, 0.3371, 0.8167], ["O", 0.9425, 0.0976, 0.771], ["Ge", 0.8898, 0.9348, 0.7854], ["O", 0.5793, 0.9102, 0.9192], ["O", 0.0045, 0.7213, 0.9113], ["Ge", 0.0216, 0.3448, 0.9481], ["Ge", 0.9662, 0.4003, 0.8858], ["O", 0.2866, 0.528, 0.7446], ["O", 0.4614, 0.9475, 0.8695], ["O", 0.3479, 0.183, 0.8712], ["O", 0.9857, 0.6345, 0.8114], ["Ge", 0.548, 0.7735, 0.9404], ["O", 0.9282, 0.851, 0.6573], ["O", 0.0074, 0.0277, 0.9603], ["O", 0.7841, 0.6298, 0.9598], ["O", 0.0338, 0.4884, 0.9641], ["Ge", 0.2191, 0.8142, 0.7361], ["Ge", 0.9363, 0.5854, 0.7007], ["Al", 0.8552, 0.1533, 0.749], ["Ge", 0.5978, 0.8371, 0.7622], ["O", 0.5713, 0.0584, 0.6828], ["O", 0.2767, 0.7752, 0.8259], ["O", 0.0148, 0.0551, 0.6172], ["O", 0.9368, 0.5955, 0.6644], ["O", 0.8692, 0.186, 0.9622], ["O", 0.1741, 0.8855, 0.8668], ["O", 0.6434, 0.414, 0.7655], ["Ge", 0.4939, 0.1691, 0.949], ["O", 0.1595, 0.7512, 0.7683], ["O", 0.6953, 0.3269, 0.6163], ["O", 0.1547, 0.3033, 0.9609], ["O", 0.9178, 0.2068, 0.7145], ["O", 0.5196, 0.1432, 0.9138], ["O", 0.8079, 0.42, 0.7126], ["Ge", 0.7191, 0.3391, 0.7477], ["O", 0.121, 0.8236, 0.9643], ["O", 0.5635, 0.3291, 0.6747], ["O", 0.3079, 0.193, 0.622], ["O", 0.4854, 0.471, 0.9634], ["Al", 0.8465, 0.0253, 0.9462], ["O", 0.4912, 0.5686, 0.6159], ["Ge", 0.2189, 0.2486, 0.643], ["O", 0.1854, 0.538, 0.7968], ["Al", 0.4745, 0.9242, 0.6565], ["O", 0.0664, 0.3875, 0.9141], ["O", 0.4024, 0.6947, 0.9617], ["O", 0.9868, 0.4719, 0.6186], ["Al", 0.4656, 0.9566, 0.9052], ["O", 0.0574, 0.5693, 0.8703], ["O", 0.1543, 0.3434, 0.6209], ["Al", 0.6623, 0.2621, 0.6887], ["Ge", 0.9765, 0.8638, 0.7283], ["O", 0.3897, 0.8807, 0.7272], ["O", 0.1334, 0.5043, 0.6682], ["O", 0.5915, 0.727, 0.7354], ["Al", 0.642, 0.3175, 0.8958], ["O", 0.1738, 0.2125, 0.908], ["O", 0.9186, 0.8294, 0.7619], ["O", 0.9327, 0.9768, 0.7139], ["O", 0.6246, 0.612, 0.667], ["Al", 0.8328, 0.4591, 0.6372], ["Ge", 0.2522, 0.6636, 0.6843], ["Ge", 0.1693, 0.1509, 0.9419], ["O", 0.7314, 0.8263, 0.6196], ["Al", 0.6983, 0.1815, 0.6326], ["O", 0.7026, 0.8819, 0.9634], ["Ge", 0.5816, 0.6927, 0.6407], ["Ge", 0.1555, 0.8339, 0.9299], ["O", 0.4325, 0.767, 0.7771], ["Ge", 0.4644, 0.2284, 0.8422], ["O", 0.1072, 0.1651, 0.6713], ["O", 0.0379, 0.0483, 0.8677], ["O", 0.1564, 0.9218, 0.7249], ["O", 0.3883, 0.0635, 0.8252], ["O", 0.8251, 0.0322, 0.6659]]}, "definitions": "The barrier for holes is the channel's valence edge less the insulator's, and that for electrons is the insulator's conduction edge less the channel's. By our own rule, the glass's valence edge passes over one filled level for every 20 anions, which in oxides usually puts it 0.2 to 0.7 eV under the highest, and with nitrogen can put it further. Its conduction edge passes over up to as many empty levels that are spread over fewer than ten atoms.", "run_times": ["r²SCAN and HSE06 on the channel's crystal (4 atoms): 11 s on 16 vCPUs (Intel Xeon).", "melt, quench and vibrations of the glass with PET-MAD, 6 runs (114 atoms): 1,152 to 2,386 s each on 4 vCPUs (AMD EPYC, Intel Xeon).", "r²SCAN relaxation of the glass in the DFT code, 6 runs (114 atoms): 178 to 1,010 s each on 16 vCPUs (Intel Xeon).", "levels of the glass in the DFT code, once with HSE06 and twice with dielectric-dependent PBE0, 6 runs (114 atoms): 486 to 1,150 s each on 16 vCPUs (AMD EPYC, Intel Xeon).", "melt and quench of the insulator on the channel with PET-MAD, 10 runs (291 atoms): 1,001 to 6,511 s each on 16 vCPUs (AMD EPYC, Intel Xeon).", "r²SCAN relaxation of the stack in the DFT code, 10 runs (381 atoms): 354 to 952 s each on 16 vCPUs (AMD EPYC, Intel Xeon)."]}